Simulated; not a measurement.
{"reaction": "[Mg(C₃H₃O₄)(H₂O)₄]⁺ ⇌ [Mg(C₃H₂O₄)(H₂O)₄] + H⁺", "what": "Loss of a proton from Mg(II) with 1 × malonate, at a net charge of +1", "ligand": {"name": "malonate", "as_a_neutral_molecule": "C₃H₄O₄", "SMILES_without_its_movable_protons,_and_with_its_donors_numbered": "[O-:1]C(=[O:2])CC([O-:3])=[O:4]"}, "about": "An equilibrium in water at 25 °C and infinite dilution, of the sort that decides what wet etches, cleans and polishes dissolve and keep in solution. A complex here has one central atom, and is given in its lowest form found, with whatever number of bound waters that has. Ions and ligands are crossed to fill series, so many of these species would really precipitate, polymerise or react further, or form too slowly to be seen, and none of that is considered.", "series": ["Loss of a proton from M(II) with 1 × malonate, at a net charge of +1", "Loss of a proton from Mg(II) with 1 × L, at a net charge of +1", "Loss of a proton from Mg(II) with n × malonate, at a net charge of +3 − 2n", "Loss of a proton from Mg(II) with 1 × malonate, at a net charge of q"], "method": {"solvent": "There are two models of the water, both inside a continuum. The fuller one gives each solute 12 explicit outer waters, beyond any that are bound to its centre. The other has no outer waters. The continuum has no hydrogen bonds, and hydrates small or highly charged ions too weakly, so without outer waters a reaction that neutralises charge is often too favourable by many powers of ten.", "structures": "The learned potential OrbMol-v2, with a cheap continuum and corrections from DFT, searched the number of bound waters, the donors, the protons' places, the shape and the conformation. The lowest forms were then relaxed in B3LYP-D4 by PySCF, in C-PCM water with SMD's radii, with def2-SVP on H to F, def2-TZVP on heavier atoms (less the main groups' f functions), and diffuse functions on N, chalcogens and halogens. They were ranked by their free energy in ωB97M-V, the main method, less 8 kJ/mol for each bound water, which is our estimate of its gain from outer waters. The lowest was given outer waters, as were any close second and any likely form with one or two more bound waters, which may last only among outer ones. The lowest of those was then taken, by that method and the potential's vibrations, or by DFT's own where those were in doubt. It's used in every method. The model with no outer waters uses the form from which that cluster was begun, which needn't be its own lowest. Except under its clusters, a species is described below as it is with no outer waters.", "outer_waters": "The learned potential searched about 250 arrangements of the outer waters on that form, and B3LYP-D4 relaxed the whole of the likeliest cluster in which the solute keeps its protons and ligands. Its vibrations are from one-sided differences of DFT's forces, less the potential's estimate of their anharmonic error. A solute X has the chemical potential of X(H₂O)₁₂, less that of (H₂O)₁₂ at a twelfth of the liquid's concentration. One minimum so stands for the liquid's many arrangements. Bound waters may come off as it relaxes, which leaves more than 12 outer ones, and those further ones are subtracted at water's own chemical potential. The solute's conformation isn't searched again among the waters, so it may keep an inner hydrogen bond that they would really open. A free ligand, or an ion with only water's ligands, usually has the mean of two or three independent searches. Any CCSD(T) value with outer waters is ωB97M-V's, plus what CCSD(T) changes in the reaction without them, in which each proton is for this counted as H₃O⁺ less H₂O. There is none if a species has another form among the waters.", "free_energies": "All methods share the terms for nuclear motion: a rigid rotor with B3LYP-D4's unscaled harmonic vibrations, from differences of its forces, with Grimme's free-rotor entropy for modes under about 100 cm⁻¹. Small imaginary wavenumbers, which waters' nearly free turns often give, count as real. The terms include the spin's multiplicity and the symmetry number, which for a complex and its clusters is that of its donors on the nearest ideal polyhedron, halved if it's chiral and its ligand isn't. A linear complex has the whole molecule's, if that is larger. Other forms, conformers and orbital degeneracy aren't counted. Solutes are at 1 mol/L, and water is the pure liquid.", "energies": "Final energies are single points by PySCF, in the def2-TZVPD basis with density fitting, in SMD's continuum of water at 25 °C, with SMD18's radii for Br and I and at least 2 Å for each metal. Elements past Kr have def2's scalar-relativistic core potentials, and there is no other relativity, no spin–orbit coupling and no counterpoise correction. The second continuum is C-PCM, with 1.2 times the van der Waals radii (1.32 Å for H, and at least 2.4 Å for metals) and no surface tensions. The values in a vacuum are on the same structures. There most ions with two or more negative charges don't bind their last electrons, which only the basis holds in.", "water": "With outer waters, a water molecule's chemical potential is the step from (H₂O)₁₂ to (H₂O)₁₃, by the means of about 16 searches of each. Without them, it's that of one molecule in the continuum, at 55.34 mol/L.", "protons": "With outer waters, the proton's chemical potential is calculated, as the step from (H₂O)₁₂ to H⁺(H₂O)₁₂. Without them it isn't calculated: its hydration free energy is −1112.5 kJ/mol, which Tissandier and colleagues derived from measurements (as given by Kelly, Cramer and Truhlar, J. Phys. Chem. B 111, 408).", "properties": "Charges, spins and Wiberg's bond orders are of ωB97M-V's orbitals in SMD, in intrinsic atomic orbitals that are built on the free atoms' Hartree–Fock orbitals. The frontier levels are that calculation's too, where the lowest empty one is often a diffuse state, and the dipole is about the centre of mass.", "tests": "Of 464 species that were searched again with twice the starts, 13 came out over 14 kJ/mol lower with outer waters, which is 2.5 powers of ten in a constant, and 13 as much higher. The largest fall was 25 kJ/mol. Of 925 searches of outer waters on ions that had several, 1 ended over 25 kJ/mol above their middle one, or the lower of two. Such a stray is left out, but wouldn't be noticed in a complex with a ligand, which nearly always has only one. In 189 reactions with no outer waters, ωB97M-V/def2-QZVPPD was 2.9 kJ/mol from the main method on average (4.2% of their free energies' mean size). In 189 reactions with no outer waters, ωB97M-V by Psi4 was 0.9 kJ/mol from the main method on average (1.3% of their free energies' mean size).", "runs": "The runs below include those on rival forms, whose warnings needn't apply to the forms that are used."}, "results": [{"model": "with 12 outer waters", "equation": "[Mg(C₃H₃O₄)(H₂O)₄]⁺ ⇌ [Mg(C₃H₂O₄)(H₂O)₄] + H⁺", "known_error": "Against 183 pKa values of complexes and oxoacids that were measured, or follow from measured constants, ωB97M-V's values with 12 outer waters were 1.6 powers of ten off on average (26% of their mean size), with a mean error of −0.3. The other methods' average misses were: PBE0-D3(BJ) 2.2, r²SCAN-D4 2.6, CCSD(T) 2.1 (on 81). Between like-charged cases that differ only in the ion or the ligand, the 1548 changes were off by 55% of their measured mean size, and 90% of the 1221 of a power of ten or more had the right sign. Within one oxidation state, the 563 changes were off by 80% of their measured mean size, and 85% of the 362 of a power of ten or more had the right sign. The check of ωB97M-V, whose marks were 2 powers of ten, 50% and 85%, was missed. For the 50 with this case's charges, the mean error was −0.1, with a standard deviation of 2.5. For the 5 with this ion, the mean error was −1.9, with a standard deviation of 2.0. Too few have this ligand to give an error for those.", "scatter": "Independent searches of one solute's outer waters scatter by about 6 kJ/mol, which here is a standard deviation of about 1.4 in the value.", "pKa": {"ωB97M-V": 5.4, "PBE0-D3(BJ)": 4.6, "r²SCAN-D4": 5.2}, "agreement": "The 3 methods agree in sign, and span 0.8, or 15% of ωB97M-V's value. They share the structures and the model of the water, whose errors aren't in that spread."}, {"model": "with no outer waters", "equation": "[Mg(C₃H₃O₄)(H₂O)₄]⁺ ⇌ [Mg(C₃H₂O₄)(H₂O)₄] + H⁺", "known_error": "Against 184 pKa values of complexes and oxoacids that were measured, or follow from measured constants, ωB97M-V's values with no outer waters were 3.7 powers of ten off on average (61% of their mean size), with a mean error of −1.6. The other methods' average misses were: PBE0-D3(BJ) 3.7, r²SCAN-D4 3.6, LC-ωPBE-D3(BJ) 3.8, CCSD(T) 4.3 (on 98). Between like-charged cases that differ only in the ion or the ligand, the 1583 changes were off by 91% of their measured mean size, and 87% of the 1256 of a power of ten or more had the right sign. Within one oxidation state, the 564 changes were off by 118% of their measured mean size, and 85% of the 363 of a power of ten or more had the right sign. The check of ωB97M-V, whose marks were 2 powers of ten, 50% and 85%, was missed. For the 50 with this case's charges, the mean error was −2.6, with a standard deviation of 3.1. For the 5 with this ion, the mean error was −0.4, with a standard deviation of 2.3. Too few have this ligand to give an error for those.", "pKa": {"ωB97M-V": 0.7, "PBE0-D3(BJ)": 3.1, "r²SCAN-D4": 2.2, "LC-ωPBE-D3(BJ)": 3.1}, "agreement": "The 4 methods agree in sign, and span 2.4. They share the structures and the model of the water, whose errors aren't in that spread.", "in_another_continuum": {"ωB97M-V in C-PCM": 1.2}}], "free_energy's_parts_kJ_per_mol": {"ωB97M-V energy in a vacuum": 1075.5, "ωB97M-V SMD solvation": 90.5, "the protons' cited hydration": -1112.5, "B3LYP-D4 nuclear motion, with spin and symmetry": -49.7, "total with no outer waters": 3.7, "ωB97M-V change to the model with outer waters": 27.1, "total with 12 outer waters": 30.8}, "species": [{"species": "[Mg(C₃H₃O₄)(H₂O)₄]⁺", "spin": "singlet", "coordination_number": 6, "shape": "octahedral", "opposite_each_other": ["H₂O and H₂O", "H₂O and carboxyl O of C₃H₃O₄", "H₂O and carboxyl O of C₃H₃O₄"], "bonds_to_the_centre": [{"donor": "carboxyl O of C₃H₃O₄", "B3LYP-D4_lengths_Å": [2.012, 2.093], "ωB97M-V_bond_orders": [0.12, 0.09]}, {"donor": "H₂O", "B3LYP-D4_lengths_Å": [2.083, 2.086, 2.096, 2.097], "ωB97M-V_bond_orders": [0.09, 0.09, 0.09, 0.09]}], "ωB97M-V_charges_e": {"Mg": 1.65, "C₃H₃O₄": -0.87, "H₂O, on average": 0.05}, "the_ligands'_movable_protons_are_on": {"carboxyl O": 1}, "most_positive_proton": {"on": "O", "ωB97M-V_charge_e": 0.438, "B3LYP-D4_bond_length_Å": 0.978}, "ωB97M-V_levels_eV": {"highest filled": -10.229, "lowest empty": 0.433}, "ωB97M-V_dipole_D": 20.49, "ωB97M-V_SMD_solvation_energy_kJ_per_mol": -413.1, "B3LYP-D4_zero_point_energy_kJ_per_mol": 428.9, "symmetry_number": 2, "searched": {"relaxations by the learned potential": 220, "constitutions ranked by DFT": 28, "forms that DFT began to relax": 9}, "other_forms": [{"form": "[Mg(C₃H₃O₄)(H₂O)₅]⁺", "spin": "singlet", "shape": "octahedral", "donors": {"carboxyl O of C₃H₃O₄": 1, "H₂O": 5}, "the_ligands'_movable_protons_are_on": {"carboxyl O": 1}, "free_energy_above_it_with_no_outer_waters_kJ_per_mol": {"ωB97M-V": 4.8, "PBE0-D3(BJ)": 3.6, "r²SCAN-D4": 1.8, "LC-ωPBE-D3(BJ)": 7.8}}], "B3LYP-D4_harmonic_wavenumbers_cm⁻¹": "39 50 70 73 84 100 104 111 118 134 139 145 150 156 191 211 231 252 261 274 276 303 308 380 393 397 404 432 483 489 510 514 520 582 668 683 785 938 960 969 1167 1205 1282 1370 1401 1436 1576 1577 1579 1580 1630 1715 3048 3165 3674 3762 3764 3764 3766 3837 3837 3840 3841", "B3LYP-D4_atoms_Å": "Mg 0.000 0.000 0.000; O -0.102 -1.683 -1.240; C -0.952 -2.571 -1.209; O -0.830 -3.665 -1.938; C -2.211 -2.524 -0.394; C -2.071 -1.954 1.031; O -2.771 -2.470 1.921; O -1.287 -0.967 1.207; H -2.684 -3.511 -0.370; H -2.893 -1.840 -0.933; O -1.588 0.908 -1.024; O 0.154 1.692 1.210; O 1.306 0.806 -1.407; O 1.621 -0.850 1.023; H -0.012 -3.626 -2.471; H -1.445 1.702 -1.563; H -2.421 1.057 -0.551; H -0.181 2.551 0.906; H 0.972 1.882 1.694; H 1.814 0.215 -1.986; H 1.917 1.517 -1.156; H 1.472 -1.171 1.927; H 2.477 -0.395 1.044", "forms_compared_with_outer_waters": {"about": "Each is from its own search, and as DFT left it. Their free energies are by ωB97M-V and the learned potential's vibrations, and are unsure by about 10 kJ/mol. ", "forms": [{"form": "[Mg(C₃H₃O₄)(H₂O)₄]⁺", "spin": "singlet", "shape": "octahedral", "donors": {"carboxyl O of C₃H₃O₄": 2, "H₂O": 4}, "the_ligands'_movable_protons_are_on": {"carboxyl O": 1}, "free_energy_kJ_per_mol": 0}, {"form": "[Mg(C₃H₃O₄)(H₂O)₅]⁺", "spin": "singlet", "shape": "octahedral", "donors": {"carboxyl O of C₃H₃O₄": 1, "H₂O": 5}, "the_ligands'_movable_protons_are_on": {"carboxyl O": 1}, "free_energy_kJ_per_mol": 11}]}, "its_clusters_with_outer_waters": [{"hydrogen_bonds_given_to_the_outer_waters": 9, "hydrogen_bonds_taken_from_them": 5, "ωB97M-V_charge_on_them_e": 0.39, "B3LYP-D4_bonds_to_the_centre_Å": {"carboxyl O of C₃H₃O₄": [2.047, 2.08], "H₂O": [2.093, 2.098, 2.105, 2.117]}, "ωB97M-V_chemical_potential_less_that_with_no_outer_waters_kJ_per_mol": -33.8}], "the_first_cluster's_B3LYP-D4_atoms_Å": "Mg 0.000 0.000 0.000; O -0.138 -1.626 -1.290; C -0.916 -2.583 -1.290; O -0.857 -3.519 -2.199; C -2.037 -2.760 -0.301; C -1.821 -2.203 1.105; O -2.335 -2.833 2.057; O -1.182 -1.114 1.245; H -2.331 -3.814 -0.254; H -2.896 -2.205 -0.724; O -1.724 0.819 -0.857; O 0.160 1.688 1.236; O 1.253 0.845 -1.465; O 1.712 -0.789 0.963; H -0.139 -3.313 -2.906; H -1.552 1.534 -1.503; H -2.404 1.168 -0.226; H -0.091 2.551 0.811; H 1.055 1.818 1.616; H 1.718 0.173 -2.022; H 1.958 1.471 -1.150; H 1.513 -1.387 1.729; H 2.282 -1.340 0.374; O -1.843 0.835 3.047; H -1.707 -0.017 2.572; H -1.103 1.359 2.678; O 2.995 -2.637 -0.598; H 2.354 -3.303 -0.234; H 3.878 -2.946 -0.351; O -3.536 1.645 1.003; H -3.017 1.426 1.816; H -3.666 2.604 1.037; O 1.232 -2.594 2.933; H 0.438 -2.438 3.512; H 1.968 -2.787 3.532; O 1.078 -4.123 0.616; H 1.086 -3.678 1.495; H 1.217 -5.063 0.804; O 0.921 -3.046 -4.010; H 0.506 -2.697 -4.814; H 1.512 -2.323 -3.680; O -0.491 2.711 -2.472; H -0.479 2.978 -3.403; H 0.240 2.061 -2.348; O 3.099 2.601 -0.555; H 3.177 2.287 0.377; H 3.979 2.477 -0.941; O -0.485 3.990 -0.027; H -0.531 3.674 -0.959; H -1.384 4.280 0.186; O -1.048 -2.182 4.351; H -1.617 -2.369 3.558; H -1.142 -1.228 4.500; O 2.836 1.491 1.927; H 2.616 0.561 1.678; H 3.321 1.455 2.764; O 2.526 -1.169 -2.836; H 3.354 -0.948 -3.290; H 2.783 -1.728 -2.060"}, {"species": "[Mg(C₃H₂O₄)(H₂O)₄]", "spin": "singlet", "coordination_number": 6, "shape": "octahedral", "opposite_each_other": ["H₂O and H₂O", "H₂O and carboxyl O of C₃H₂O₄", "H₂O and carboxyl O of C₃H₂O₄"], "bonds_to_the_centre": [{"donor": "carboxyl O of C₃H₂O₄", "B3LYP-D4_lengths_Å": [2.018, 2.025], "ωB97M-V_bond_orders": [0.11, 0.11]}, {"donor": "H₂O", "B3LYP-D4_lengths_Å": [2.098, 2.108, 2.118, 2.121], "ωB97M-V_bond_orders": [0.09, 0.09, 0.09, 0.09]}], "ωB97M-V_charges_e": {"Mg": 1.65, "C₃H₂O₄": -1.85, "H₂O, on average": 0.05}, "most_positive_proton": {"on": "O", "ωB97M-V_charge_e": 0.433, "B3LYP-D4_bond_length_Å": 0.97}, "ωB97M-V_levels_eV": {"highest filled": -9.676, "lowest empty": 0.499}, "ωB97M-V_dipole_D": 24.64, "ωB97M-V_SMD_solvation_energy_kJ_per_mol": -322.6, "B3LYP-D4_zero_point_energy_kJ_per_mol": 396.8, "symmetry_number": 2, "searched": {"relaxations by the learned potential": 660, "constitutions ranked by DFT": 81, "forms that DFT began to relax": 11}, "other_forms": [{"form": "[Mg(C₃H₂O₄)(H₂O)₅]", "spin": "singlet", "shape": "octahedral", "donors": {"carboxyl O of C₃H₂O₄": 1, "H₂O": 5}, "free_energy_above_it_with_no_outer_waters_kJ_per_mol": {"ωB97M-V": 22.1, "PBE0-D3(BJ)": 20.9, "r²SCAN-D4": 16.2, "LC-ωPBE-D3(BJ)": 25.7}}, {"form": "[Mg(C₃H₂O₄)(H₂O)₃]", "spin": "singlet", "shape": "trigonal bipyramidal", "donors": {"carboxyl O of C₃H₂O₄": 2, "H₂O": 3}, "free_energy_above_it_with_no_outer_waters_kJ_per_mol": {"ωB97M-V": 9.8, "PBE0-D3(BJ)": 6.7, "r²SCAN-D4": 11.3, "LC-ωPBE-D3(BJ)": 6.4}}], "B3LYP-D4_harmonic_wavenumbers_cm⁻¹": "35 47 51 79 83 106 109 112 126 139 141 147 153 159 187 225 231 254 267 282 303 310 325 376 384 399 406 448 489 495 512 514 564 660 716 819 952 969 974 1163 1286 1364 1405 1445 1575 1578 1579 1580 1590 1609 3050 3153 3763 3766 3766 3768 3836 3840 3840 3843", "B3LYP-D4_atoms_Å": "Mg 0.000 0.000 0.000; O -0.248 -1.511 1.324; C 0.174 -2.713 1.247; O -0.183 -3.625 2.023; C 1.206 -3.045 0.162; C 0.879 -2.564 -1.256; O 0.520 -1.347 -1.409; O 1.009 -3.370 -2.201; H 1.399 -4.123 0.152; H 2.141 -2.535 0.456; O 2.023 0.329 0.536; O 0.199 1.618 -1.337; O -2.016 -0.066 -0.657; O -0.545 1.343 1.517; H 2.702 0.127 -0.127; H 2.283 1.180 0.922; H 0.891 2.283 -1.197; H -0.588 2.111 -1.617; H -2.258 -0.828 -1.207; H -2.716 -0.001 0.013; H -0.965 2.187 1.287; H -1.038 1.005 2.281", "forms_compared_with_outer_waters": {"about": "Each is from its own search, and as DFT left it. Their free energies are by ωB97M-V and the learned potential's vibrations, and are unsure by about 10 kJ/mol. ", "forms": [{"form": "[Mg(C₃H₂O₄)(H₂O)₄]", "spin": "singlet", "shape": "octahedral", "donors": {"carboxyl O of C₃H₂O₄": 2, "H₂O": 4}, "free_energy_kJ_per_mol": 0}, {"form": "[Mg(C₃H₂O₄)(H₂O)₅]", "spin": "singlet", "shape": "octahedral", "donors": {"carboxyl O of C₃H₂O₄": 1, "H₂O": 5}, "free_energy_kJ_per_mol": 13}]}, "its_clusters_with_outer_waters": [{"hydrogen_bonds_given_to_the_outer_waters": 8, "hydrogen_bonds_taken_from_them": 7, "ωB97M-V_charge_on_them_e": 0.06, "B3LYP-D4_bonds_to_the_centre_Å": {"carboxyl O of C₃H₂O₄": [2.036, 2.045], "H₂O": [2.118, 2.122, 2.129, 2.132]}, "ωB97M-V_chemical_potential_less_that_with_no_outer_waters_kJ_per_mol": -13.7}], "the_first_cluster's_B3LYP-D4_atoms_Å": "Mg 0.000 0.000 0.000; O 0.020 -1.073 1.730; C 0.366 -2.286 1.882; O -0.020 -3.005 2.836; C 1.323 -2.908 0.862; C 0.873 -2.814 -0.593; O 0.241 -1.781 -0.975; O 1.161 -3.754 -1.376; H 1.529 -3.952 1.120; H 2.274 -2.351 0.923; O 2.095 0.314 0.023; O -0.057 0.970 -1.898; O -2.120 -0.072 -0.187; O -0.297 1.833 1.028; H 2.431 0.596 -0.859; H 2.354 1.033 0.644; H 0.837 1.212 -2.242; H -0.617 1.772 -1.879; H -2.391 -0.770 -0.829; H -2.610 -0.256 0.657; H -0.792 2.443 0.449; H -0.856 1.759 1.855; O 0.974 -2.710 -3.974; H 0.967 -3.102 -3.069; H 0.262 -2.033 -3.971; O -3.356 -0.428 2.180; H -3.095 -1.201 2.744; H -4.338 -0.362 2.214; O -1.825 1.563 3.191; H -2.470 0.880 2.872; H -2.354 2.353 3.377; O -2.500 -2.473 3.759; H -1.557 -2.627 3.481; H -2.446 -2.161 4.675; O 2.558 1.081 -2.581; H 3.117 1.823 -2.854; H 2.812 0.307 -3.153; O 2.450 -6.043 -0.608; H 2.462 -6.584 -1.411; H 1.984 -5.212 -0.872; O -2.121 2.596 -1.033; H -2.437 1.697 -0.791; H -2.883 3.066 -1.404; O 2.282 2.412 1.821; H 1.324 2.412 1.593; H 2.631 3.240 1.458; O 3.182 -1.129 -3.992; H 3.418 -0.981 -4.920; H 2.386 -1.725 -4.016; O -0.966 -0.656 -3.974; H -0.661 -0.021 -3.285; H -1.107 -0.132 -4.776; O -2.326 -2.127 -2.033; H -2.150 -1.645 -2.867; H -1.418 -2.246 -1.684; O -6.110 -0.180 2.270; H -6.540 -0.453 1.444; H -6.382 0.744 2.390"}], "run_times": ["a search by a learned potential (OrbMol-v2, with a cheap continuum), with single points and forces by B3LYP-D4 in C-PCM water in PySCF, 3 runs (25 to 29 atoms): 489 to 743 s each on 16 vCPUs (AMD EPYC).", "relaxation of the likeliest forms by B3LYP-D4 in C-PCM water, in PySCF, 3 runs (22 to 29 atoms): 191 to 808 s each on 8 vCPUs (AMD EPYC).", "a search by a learned potential (OrbMol-v2, with a cheap continuum), with single points by B3LYP-D4 in C-PCM water in PySCF (3 atoms): 18 s on 8 vCPUs (AMD EPYC).", "relaxation of the likeliest forms by B3LYP-D4 in C-PCM water, in PySCF (3 atoms): 17 s on 4 vCPUs (AMD EPYC).", "vibrations by B3LYP-D4 in C-PCM water, in PySCF (3 atoms): 5 s on 4 vCPUs (AMD EPYC).", "def2-TZVPD single points in PySCF, in four functionals in SMD water, and in ωB97M-V also in C-PCM and a vacuum, 9 runs (3 to 26 atoms): 11 to 1,270 s each on 4 vCPUs (AMD EPYC, Intel Xeon).", "vibrations by B3LYP-D4 in C-PCM water, in PySCF, 5 runs (19 to 26 atoms): 246 to 1,319 s each on 16 vCPUs (AMD EPYC, Intel Xeon).", "a search of outer waters by a learned potential (OrbMol-v2, with a cheap continuum), 4 runs (58 to 62 atoms): 868 to 1,035 s each on 32 vCPUs (AMD EPYC, Intel Xeon).", "relaxation with outer waters by B3LYP-D4 in C-PCM water, in PySCF (62 atoms): 1,112 s on 32 vCPUs (AMD EPYC).", "def2-TZVPD single points in PySCF, in three functionals in SMD water, 4 runs (58 to 62 atoms): 793 to 1,274 s each on 32 vCPUs (AMD EPYC, Intel Xeon).", "relaxation with outer waters by B3LYP-D4 in C-PCM water, in PySCF, 3 runs (58 to 61 atoms): 823 to 1,508 s each on 16 vCPUs (AMD EPYC).", "vibrations with outer waters by B3LYP-D4 in C-PCM water, in PySCF, 6 runs (58 to 59 atoms): 1,886 to 2,267 s each on 32 vCPUs (AMD EPYC, Intel Xeon).", "a search by a learned potential (OrbMol-v2, with a cheap continuum), with single points by B3LYP-D4 in C-PCM water in PySCF (25 atoms): 410 s on 16 vCPUs (AMD EPYC)."]}